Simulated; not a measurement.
{"formula": "Zr2SbAs", "space_group": "P6_3/mmc", "property": "optical response and colour of a metal", "method": {"name": "r²SCAN", "program": "dft", "known_error": "In our tests on 21 metals, its reflectance near 633 nm missed the measured one by 4 percentage points in the median, but by 19 to 28 in copper, TiN and AuAl₂, and in an earlier test by 38 in VN."}, "notes": ["The spectrum is that of independent particles, without local fields or spin–orbit coupling. The free electrons' damping isn't calculated, but taken as 0.1 eV. The transitions between bands are smeared by 0.1 eV, and their lifetimes, which would smooth peaks and dips, are left out.", "A reflectance is a flat surface's at normal incidence, and the colour is that of its mirror reflection in daylight. They and ε are means over polarisations. The film is free-standing and has that mean ε, and the sunlight is AM1.5G. The sphere is far smaller than the wavelength, and a value for a range is a mean over photon energy.", "The lowest plasmon is taken as the first energy at which ε₁ rises through zero with an ε₂ under 2, or under 5 if that zero is sharp. The strongest peak of energy loss can lie far higher. Over 8 eV ε₁ often grazes zero, so the plasmon can be many eV wide, and another zero could have counted. Its energy hasn't been tested against measurement."], "values": {"unscreened_plasma_energy_of_free_electrons_eV": 2.5, "least_unscreened_plasma_energy_over_polarisations_eV": 2.18, "polarisation_of_plasmon_and_onset": "across c", "lowest_plasmon_eV": 17.82, "interband_onset_eV": null, "reflectance_percent": {"450 nm": 47, "550 nm": 47, "633 nm": 47, "650 nm": 47}, "permittivity_at_633_nm": {"ε1": 3.9, "ε2": 17}, "interband_ε2": {"0.5 eV": 51, "0.75 eV": 39, "1 eV": 33, "1.25 eV": 28, "1.5 eV": 21, "2 eV": 17, "3 eV": 15, "5 eV": 9.5}, "colour_CIELAB": {"L*": 74, "a*": 0, "b*": 0, "C*": 0}, "sunlight_absorbed_by_an_opaque_piece_percent": 48, "daylight_through_a_10_nm_film_percent": 27, "width_of_hyperbolic_range_eV": 0.0, "absorption_of_a_small_sphere_in_water_um2_per_um3": {"400 to 700 nm": 14, "700 to 1350 nm": 5.9}, "mean_interband_ε2_from_800_to_2500_nm": 33}, "structure": {"cell": {"a": 3.935, "c": 13.368}, "sites": [["Zr", "4f", "1/3", "2/3", 0.6075], ["Sb", "2c", "1/3", "2/3", 0.25], ["As", "2a", 0, 0, 0]], "relaxed_in": "r²SCAN", "starting_structure": "a calculated one from the Alexandria database"}, "ground_state": {"method": "r²SCAN", "program": "dft", "energy_above_hull_meV_per_atom": 0, "magnetic_order": "none"}, "notes_on_the_results": {"notes": ["The free electrons' plasma energy is 2.50 eV (2.6 across c and 2.2 along c). The plasmon is given for light polarised across c, where the crystal conducts best. That polarisation's ε₁ first rises through zero at 0.64 eV, but with an ε₂ of 46 that is too damped to count as a plasmon. The lowest zero that is sharp, or has little loss, is the plasmon at 17.82 eV.", "For light polarised across c, the ε₂ of the transitions between bands is already over 1 at 0.3 eV, the lowest energy that is looked at, so no onset is given. A clear window, in which it stays under 1 just above the plasmon, is looked for only where the plasmon lies under 5 eV.", "At 633 nm, by axis, ε is 4.2 + 13i across c and 3.4 + 25i along c. Depending on the polarisation, it reflects 43% across c and 55% along c, a contrast of 13 points by the unrounded values.", "The absorption of a small sphere of it in water has no strong, clear peak between 0.5 and 5 eV, but rises to 48 μm² per μm³ by 5 eV. The sphere's plasmon needs ε₁ near −3.5 and a small ε₂.", "From 2.21 eV to 3.09 eV, ε₁ is negative for one polarisation and positive for another, and that is the widest of several such stretches. But to count as hyperbolic it has to be larger in size than ε₂ in both, and no such range is 0.05 eV wide. Within that stretch it comes nearest at 2.64 eV, where ε is 8.4 + 13i across c and −6.5 + 14i along c."]}, "run_times": {"this_property": ["r²SCAN single point with independent-particle optics (8 atoms, 484 k-points, 71 empty bands, k·p interpolation between the k-points): 25 min on 4 vCPUs (AMD EPYC)."]}}